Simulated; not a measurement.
{"formula": "Ba8Bi4O17", "space_group": "Cm", "property": "dielectric response", "method": {"name": "r²SCAN perturbation theory, at 0 K", "program": "dft", "known_error": "In our tests of r²SCAN on salts of Pb or Bi, without spin–orbit coupling, no electronic permittivity under 10 was compared with a measurement."}, "notes": ["r²SCAN can greatly overstate the polar distortion of a salt of Pb or Bi, and the frequencies and the static permittivity may then be well off.", "The indices and the reflectance, at normal incidence, hold well below the gap and above the vibrations, and the polarisability is by Clausius and Mossotti's relation. A single permittivity is a mean over directions, and the single index and the reflectance follow from the mean electronic permittivity. The principal indices are listed lowest first, and the birefringence is their spread.", "Tensors have x along a and y in the plane of a and b, and a Born tensor is that of the atom at its site's listed position, with a row for each direction of the field. An element's sites are numbered in the structure's order.", "The listed frequencies are harmonic, at Γ and transverse, with each degenerate set given once, and a negative one is imaginary. Stability away from Γ wasn't calculated.", "The remaining notes are on the crystal's structure and ground state.", "The gap in r²SCAN is typically 20 to 30% too narrow, by our tests."], "caution": "Some of these results are doubtful; see the notes after them.", "values": {"static_permittivity": null, "electronic_permittivity": 4.99, "ionic_permittivity": null, "refractive_index": 2.23, "principal_refractive_indices": [2.195, 2.209, 2.299], "birefringence": 0.104, "reflectance_below_the_gap": 0.146, "electronic_polarisability_Å3_per_formula_unit": 71.3, "static_permittivity_tensor": null, "electronic_permittivity_tensor": [[4.82, 0, 0.02], [0, 4.88, 0], [0.02, 0, 5.28]], "born_charges_e": [{"site": "Ba1", "mean": 3.0, "tensor": [[3.28, 0, -0.06], [0, 2.41, 0], [0.31, 0, 3.29]]}, {"site": "Ba2", "mean": 3.09, "tensor": [[3.07, 0, 0.41], [0, 3.37, 0], [0.55, 0, 2.84]]}, {"site": "Ba3", "mean": 2.7, "tensor": [[2.61, 0.4, 0.2], [0.13, 3.04, -0.16], [0.24, 0.06, 2.44]]}, {"site": "Ba4", "mean": 2.59, "tensor": [[2.18, -0.02, -0.12], [0.16, 2.86, 0.11], [-0.14, 0.12, 2.73]]}, {"site": "Ba5", "mean": 2.74, "tensor": [[2.89, 0.1, 0.21], [0.06, 2.77, -0.06], [-0.01, -0.04, 2.55]]}, {"site": "Bi1", "mean": 4.99, "tensor": [[4.25, 0, 0.03], [0, 6.22, 0], [-0.02, 0, 4.5]]}, {"site": "Bi2", "mean": 4.1, "tensor": [[3.84, 0, 0.54], [0, 3.4, 0], [-0.34, 0, 5.04]]}, {"site": "Bi3", "mean": 4.75, "tensor": [[3.91, 0, -0.36], [0, 5.48, 0], [0.31, 0, 4.85]]}, {"site": "Bi4", "mean": 5.23, "tensor": [[5.81, 0, 0.38], [0, 4.29, 0], [-0.78, 0, 5.58]]}, {"site": "O1", "mean": -2.37, "tensor": [[-2.63, 0, 0.28], [0, -2.32, 0], [0.28, 0, -2.14]]}, {"site": "O2", "mean": -2.36, "tensor": [[-2.11, 0, -0.26], [0, -2.25, 0], [-0.45, 0, -2.73]]}, {"site": "O3", "mean": -2.44, "tensor": [[-2.03, 0, -0.44], [0, -2.33, 0], [-0.4, 0, -2.95]]}, {"site": "O4", "mean": -2.39, "tensor": [[-2.67, 0, 0.33], [0, -2.46, 0], [0.38, 0, -2.04]]}, {"site": "O5", "mean": -2.19, "tensor": [[-2.03, 0, -1.0], [0, -1.75, 0], [-0.19, 0, -2.77]]}, {"site": "O6", "mean": -2.53, "tensor": [[-1.69, 0, 0.01], [0, -1.8, 0], [-0.73, 0, -4.09]]}, {"site": "O7", "mean": -1.84, "tensor": [[-2.29, 0, -0.07], [0, -1.56, 0], [0.72, 0, -1.66]]}, {"site": "O8", "mean": -2.65, "tensor": [[-3.72, 0, 1.32], [0, -1.81, 0], [1.57, 0, -2.43]]}, {"site": "O9", "mean": -2.68, "tensor": [[-1.92, 0, -0.51], [0, -1.82, 0], [-0.74, 0, -4.29]]}, {"site": "O10", "mean": -2.46, "tensor": [[-2.35, 0, -0.64], [0, -2.13, 0], [-0.29, 0, -2.9]]}, {"site": "O11", "mean": -2.61, "tensor": [[-3.75, 0, 0.23], [0, -2.08, 0], [-0.02, 0, -2.01]]}, {"site": "O12", "mean": -2.67, "tensor": [[-1.73, 0.09, -0.05], [0.04, -4.68, 0], [-0.05, 0.06, -1.58]]}, {"site": "O13", "mean": -2.39, "tensor": [[-2.1, 0.36, -0.15], [0.02, -3.04, -0.08], [0.1, 0.18, -2.05]]}, {"site": "O14", "mean": -2.28, "tensor": [[-2.32, 0.84, -0.18], [0.33, -2.37, -0.09], [-0.22, 0.28, -2.14]]}], "infrared_active_frequencies_cm-1": [-63, 25, 40, 52, 53, 59, 60, 62, 62, 67, 71, 73, 76, 79, 79, 82, 83, 87, 92, 94, 94, 99, 100, 107, 108, 112, 116, 119, 120, 127, 128, 134, 134, 136, 143, 143, 144, 152, 155, 166, 166, 173, 181, 186, 198, 209, 216, 221, 227, 238, 245, 247, 250, 261, 262, 267, 277, 281, 292, 298, 300, 325, 325, 352, 356, 356, 363, 370, 441, 445, 449, 460, 485, 500, 510, 523, 531, 540, 551, 574, 578, 592, 595, 625], "permittivity_that_each_adds": null, "other_optical_frequencies_cm-1": [], "highest_polar_longitudinal_frequency_cm-1": 628}, "structure": {"cell": {"a": 19.806, "b": 8.801, "c": 6.284, "beta": 107.25}, "sites": [["Ba", "2a", 0, 0, 0], ["Ba", "2a", 0.3643, 0, 0.3025], ["Ba", "4b", 0.0205, 0.2381, 0.5123], ["Ba", "4b", 0.1906, 0.2364, 0.1719], ["Ba", "4b", 0.3287, 0.2563, 0.7841], ["Bi", "2a", 0.1789, 0, 0.654], ["Bi", "2a", 0.514, 0, 0.0137], ["Bi", "2a", 0.6747, 0, 0.6546], ["Bi", "2a", 0.8414, 0, 0.3322], ["O", "2a", 0.0905, 0, 0.7785], ["O", "2a", 0.1115, 0, 0.3263], ["O", "2a", 0.25, 0, 0.9777], ["O", "2a", 0.2663, 0, 0.5262], ["O", "2a", 0.459, 0, 0.6763], ["O", "2a", 0.5704, 0, 0.3655], ["O", "2a", 0.6081, 0, 0.94], ["O", "2a", 0.7398, 0, 0.4317], ["O", "2a", 0.7791, 0, 0.9841], ["O", "2a", 0.8899, 0, 0.6787], ["O", "2a", 0.9431, 0, 0.3055], ["O", "4b", 0.1758, 0.2428, 0.6555], ["O", "4b", 0.331, 0.2674, 0.3357], ["O", "4b", 0.4657, 0.1975, 0.0676]], "relaxed_in": "r²SCAN", "starting_structure": "a calculated one from the Alexandria database"}, "ground_state": {"method": "r²SCAN", "program": "dft", "energy_above_hull_meV_per_atom": 10, "magnetic_order": "none"}, "notes_on_the_results": {"notes": ["The least direct gap is only 1.31 eV in r²SCAN, whose gaps are usually too narrow, and spin–orbit coupling is left out, so the electronic permittivity and the figures that follow from it may be far off.", "The static permittivity is too unsure to count as a result. A vibration at Γ is imaginary, at 63i cm⁻¹, so in r²SCAN the crystal would distort, unless zero-point motion or heat holds it. The ions' response holds only at a minimum. Moving the atoms along the vibration at 63i cm⁻¹ would lower the space group to P1. From the electrons and the real vibrations alone, the static permittivity would be 29.6 along b, and from 24.8 to 35.7 in the plane of a and c, with a mean of 30.0. That leaves out a polar vibration that came out imaginary or at zero, so a real crystal's value may be far higher for a field along that vibration's dipole.", "The lowest optical vibration's kinetic energy is 87% O and 12% Ba, and the highest one's 99% O.", "By site, the lowest vibration's kinetic energy is 42% O12 and 15% O2."]}, "run_times": {"this_property": ["r²SCAN DFPT Γ-point phonons, permittivity and Born charges with their ground state (29 atoms, 48 k-points, further k-points of its own for the field's response): 10 min on 16 vCPUs (Intel Xeon)."]}}